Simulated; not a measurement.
{"material": "ZrO2 with uncompensated vacancies on 1.56% of the O sites, stress-free", "series": ["ZrO2 with n uncompensated anion vacancies, in a cell of 32 formula units, stress-free: the number n changes", "Fluorite oxides with 1 uncompensated anion vacancy, in a cell of 32 formula units, stress-free: the host changes"], "method": "Plane-wave PAW DFT in our DFT code, with static nuclei, in a neutral periodic cell of 32 formula units, Zr32O63. Structures were searched with the learned potential PET-MAD, which also proposed the steps, and relaxed on r²SCAN+rVV10's forces at the k-point (¼, ¼, ¼). Values in r²SCAN, PBEsol and LDA are each relaxed again in that functional, on its own lattice, and HSE06's are single points on the r²SCAN+rVV10 structures. Energies, gaps and charges are taken on four k-points that include Γ, after a search for lower electronic states, which also tries spin in the main method, and in the others if the gap is narrow. A gap is between the last filled and the first empty level there, a defect's included. The smooth cutoff is centred at 570 eV, or 510 eV in HSE06. The cell's edges are free and its angles held, but for the monoclinic phase's own. The polar phase's long axis is a, its polar and spacer layers alternate along b, and its polar axis is c. Space groups are those of the pure oxides. Each phase was tested for a plateau by relaxing its atoms further, towards 0.001 eV/Å, and then its cell if they moved, and any fall of over 0.5 meV per formula unit was kept. Coordinations are Hoppe's effective ones, with their weighted bond lengths. Uncompensated vacancies were put in one at a time, and r²SCAN+rVV10 tried each on every distinct site of each stress-free phase. The search for the tetragonal phase leans against forms in which Hf and Zr lose their eighth bond, and of two searches for a sevenfold phase, one that keeps it whole is preferred to one that half collapses. Two cells' levels are lined up by the mean electrostatic potential at their O atoms. There is no vibrational, surface or interface energy.", "known_errors": ["The checks against measurements give mean differences, for r²SCAN+rVV10 unless another method is named. Our marks were set beforehand. A value's is in brackets, and changes between compositions or stresses have to be within 50% of their size, with 80% going the right way.", "The polar phase's lattice constants, against measured ones of HfO2 with Ce, Y or Zr and of ZrO2: 0.6% off on 16 values (mark 1%). This met our marks.", "The HSE06 gap, against a film of Hf0.5Zr0.5O2: 6% too high on 1 value (mark 10%). This met our marks.", "The tetragonal phase's energy over the monoclinic's at 0 K, against the heats of that change in hot HfO2 and ZrO2: 28% too high on 2 values (mark 30%); the change is 98% off. This missed our marks.", "Whether the dopants with which one lab found a high remanent polarisation (Y, La, Sr, Ba, Nd, Sm and Er) favour polar over monoclinic HfO2, at 6.25%, more than those with a low one (Al, Ga, In, Mg, Co and Ni): 42 of 42 pairs go the right way. This met our marks. The order within either group wasn't tested.", "Which way HfO2's phases move with more Y, Sr, Ba, Mg or Ce, against experiment: 5 of 6 go the right way. This met our marks. The wrong one is Mg's.", "Other dopants weren't checked, nor the effects of vacancies or strain.", "VASP's r²SCAN+rVV10 differs by 6% on 23 energies (of 36 meV per formula unit on average).", "In undoped crystals, on 33 energies (of 47 meV per formula unit on average), the differences from the RPA are 6% for r²SCAN+rVV10, 33% for r²SCAN, 13% for PBEsol, 35% for LDA and 50% for HSE06.", "A doped cell's stress-free phases are searched twice, the second time harder. So a lower form may remain.", "Another quasi-random arrangement of the dopants changed 84 energies between phases by 24% on average, and 28 meV per formula unit at most."], "energy_over_the_polar_phase_meV_per_formula_unit": {"monoclinic (P2₁/c)": {"r²SCAN+rVV10": -28.4, "r²SCAN": -44.3, "PBEsol": -46.5, "LDA": -33.3, "HSE06": -55.9, "methods_agree_on_the_sign": "yes"}, "antipolar orthorhombic (Pbca)": {"r²SCAN+rVV10": -15.1, "r²SCAN": -11.4, "PBEsol": -12.7, "LDA": -14.7, "HSE06": -8.9, "methods_agree_on_the_sign": "yes"}, "tetragonal (P4₂/nmc)": {"r²SCAN+rVV10": 24.0, "r²SCAN": 27.7, "PBEsol": 24.2, "LDA": 8.1, "HSE06": 28.6, "methods_agree_on_the_sign": "yes"}}, "lowest_of_these": {"r²SCAN+rVV10": "monoclinic", "r²SCAN": "monoclinic", "PBEsol": "monoclinic", "LDA": "monoclinic", "HSE06": "monoclinic"}, "changes": {"from": "ZrO2, stress-free", "the monoclinic (P2₁/c) phase's energy over the polar phase's, in meV per formula unit": {"r²SCAN+rVV10": 5.8, "r²SCAN": 6.1, "PBEsol": 6.2, "LDA": 6.2, "HSE06": 6.8, "methods_agree_on_the_sign": "yes"}, "the antipolar orthorhombic (Pbca) phase's energy over the polar phase's, in meV per formula unit": {"r²SCAN+rVV10": -1.3, "r²SCAN": -1.4, "PBEsol": -1.5, "LDA": -1.5, "HSE06": -1.5, "methods_agree_on_the_sign": "too close to tell"}, "the tetragonal (P4₂/nmc) phase's energy over the polar phase's, in meV per formula unit": {"r²SCAN+rVV10": -2.8, "r²SCAN": -2.7, "PBEsol": -1.8, "LDA": -2.0, "HSE06": -3.1, "methods_agree_on_the_sign": "too close to tell"}, "the polar phase's gap, in eV": {"r²SCAN+rVV10": -2.71, "r²SCAN": -2.73, "PBEsol": -2.52, "LDA": -2.57, "HSE06": -3.2, "methods_agree_on_the_sign": "yes"}, "the polar phase's last filled and first empty levels, in eV": {"HSE06": [3.06, -0.14]}}, "phases": {"polar orthorhombic (Pca2₁)": {"search": "The last vacancy had 2 distinct sites, and r²SCAN+rVV10 refined 2.", "r²SCAN+rVV10": {"a_b_c_A": [5.27, 5.061, 5.074], "volume_per_cation_site_A3": 33.84, "by_element": {"Zr": {"coordination": 6.6, "bond_A": 2.145, "bader_charge_e": 2.65}, "O": {"coordination": 3.4, "bond_A": 2.144, "bader_charge_e": -1.35}}, "mean_anion_shifts_from_fluorite_A": {"tetragonal_along_a": 0.363, "polar_along_c": 0.297, "antipolar_along_c": 0.29}, "rms_shift_from_the_pure_phase_A": 0.03}, "r²SCAN": {"a_b_c_A": [5.284, 5.073, 5.089]}, "PBEsol": {"a_b_c_A": [5.255, 5.051, 5.062]}, "LDA": {"a_b_c_A": [5.213, 5.016, 5.02]}, "gap_eV": {"r²SCAN+rVV10": 1.69, "r²SCAN": 1.67, "PBEsol": 1.35, "LDA": 1.33, "HSE06": 2.32}, "lowest_sites_found": [{"what": "anion vacancy", "bonded_sites": ["Zr", "Zr", "Zr", "Zr"]}]}, "monoclinic (P2₁/c)": {"search": "The last vacancy had 2 distinct sites, and r²SCAN+rVV10 refined 2.", "r²SCAN+rVV10": {"a_b_c_A": [5.275, 5.124, 5.237], "angles_deg": [90.0, 90.0, 99.1], "volume_per_cation_site_A3": 34.95, "by_element": {"Zr": {"coordination": 6.6, "bond_A": 2.141, "bader_charge_e": 2.64}, "O": {"coordination": 3.4, "bond_A": 2.141, "bader_charge_e": -1.34}}}, "r²SCAN": {"a_b_c_A": [5.322, 5.153, 5.227], "angles_deg": [90.0, 90.0, 99.4]}, "PBEsol": {"a_b_c_A": [5.284, 5.126, 5.215], "angles_deg": [90.0, 90.0, 99.6]}, "LDA": {"a_b_c_A": [5.226, 5.082, 5.187], "angles_deg": [90.0, 90.0, 99.4]}, "gap_eV": {"r²SCAN+rVV10": 1.57, "r²SCAN": 1.55, "PBEsol": 1.17, "LDA": 1.11, "HSE06": 2.2}, "last_filled_and_first_empty_levels'_shifts_from_the_polar_phase_eV": {"HSE06": [-0.06, -0.19]}, "lowest_sites_found": [{"what": "anion vacancy", "bonded_sites": ["Zr", "Zr", "Zr", "Zr"]}]}, "antipolar orthorhombic (Pbca)": {"search": "The last vacancy had 2 distinct sites, and r²SCAN+rVV10 refined 2.", "r²SCAN+rVV10": {"a_b_c_A": [5.261, 5.032, 5.074], "volume_per_cation_site_A3": 33.59, "by_element": {"Zr": {"coordination": 6.7, "bond_A": 2.148, "bader_charge_e": 2.65}, "O": {"coordination": 3.4, "bond_A": 2.146, "bader_charge_e": -1.35}}}, "r²SCAN": {"a_b_c_A": [5.27, 5.046, 5.09]}, "PBEsol": {"a_b_c_A": [5.248, 5.022, 5.062]}, "LDA": {"a_b_c_A": [5.212, 4.987, 5.02]}, "gap_eV": {"r²SCAN+rVV10": 1.67, "r²SCAN": 1.65, "PBEsol": 1.3, "LDA": 1.26, "HSE06": 2.3}, "last_filled_and_first_empty_levels'_shifts_from_the_polar_phase_eV": {"HSE06": [-0.03, -0.05]}, "lowest_sites_found": [{"what": "anion vacancy", "bonded_sites": ["Zr", "Zr", "Zr", "Zr"]}]}, "tetragonal (P4₂/nmc)": {"search": "The last vacancy had 1 distinct site, and r²SCAN+rVV10 refined 1.", "r²SCAN+rVV10": {"a_b_c_A": [5.196, 5.08, 5.08], "volume_per_cation_site_A3": 33.52, "by_element": {"Zr": {"coordination": 6.6, "bond_A": 2.156, "bader_charge_e": 2.66}, "O": {"coordination": 3.3, "bond_A": 2.155, "bader_charge_e": -1.35}}, "rms_shift_from_the_pure_phase_A": 0.04, "share_of_Hf_and_Zr_with_eight_bonds_of_those_that_vacancies_allow": 1}, "r²SCAN": {"a_b_c_A": [5.22, 5.09, 5.09]}, "PBEsol": {"a_b_c_A": [5.173, 5.067, 5.067]}, "LDA": {"a_b_c_A": [5.108, 5.029, 5.029]}, "gap_eV": {"r²SCAN+rVV10": 1.6, "r²SCAN": 1.61, "PBEsol": 1.18, "LDA": 1.04, "HSE06": 2.24}, "last_filled_and_first_empty_levels'_shifts_from_the_polar_phase_eV": {"HSE06": [0.21, 0.13]}, "lowest_sites_found": [{"what": "anion vacancy", "bonded_sites": ["Zr", "Zr", "Zr", "Zr"]}]}, "non-polar orthorhombic (Pbcn)": {"not_found": "The Pbcn phase wasn't found with fewer vacancies, so there was no cell to put these in."}}, "r²SCAN+rVV10_structure_of_the_polar_phase": {"cell_A": [[10.54, 0.0, 0.0], [0.0, 10.123, 0.0], [0.0, 0.0, 10.148]], "fractional_positions": {"Zr": "0.0163 0.0075 0.0014; 0.0164 0.0090 0.4983; 0.9825 0.2438 0.2518; 0.9841 0.2414 0.7507; 0.0158 0.5087 0.9989; 0.0155 0.5096 0.5010; 0.9849 0.7421 0.2495; 0.9847 0.7420 0.7505; 0.2364 0.0088 0.2468; 0.2347 0.0077 0.7502; 0.2639 0.2399 0.0007; 0.2660 0.2414 0.4991; 0.2347 0.5081 0.2501; 0.2345 0.5083 0.7499; 0.2659 0.7406 0.9996; 0.2654 0.7422 0.4995; 0.5157 0.0083 0.9999; 0.5149 0.0087 0.4999; 0.4842 0.2412 0.2502; 0.4841 0.2412 0.7507; 0.5154 0.5078 0.9997; 0.5152 0.5088 0.5003; 0.4841 0.7409 0.2496; 0.4851 0.7413 0.7500; 0.7347 0.0084 0.2507; 0.7347 0.0088 0.7499; 0.7660 0.2417 0.9998; 0.7649 0.2414 0.5008; 0.7339 0.5093 0.2504; 0.7345 0.5084 0.7501; 0.7657 0.7410 0.9996; 0.7654 0.7417 0.5003", "O": "0.1177 0.1446 0.3688; 0.1335 0.1452 0.6260; 0.1162 0.1466 0.8837; 0.0676 0.4070 0.1778; 0.1835 0.4106 0.4321; 0.0655 0.4108 0.6826; 0.1845 0.4109 0.9316; 0.1332 0.6441 0.1257; 0.1160 0.6442 0.3752; 0.1337 0.6448 0.6255; 0.1166 0.6438 0.8752; 0.0667 0.9138 0.1829; 0.1835 0.9111 0.4343; 0.0649 0.9119 0.6826; 0.1840 0.9086 0.9300; 0.3821 0.1050 0.1255; 0.3673 0.1058 0.3762; 0.3835 0.1059 0.6259; 0.3659 0.1051 0.8757; 0.3123 0.3357 0.1850; 0.4340 0.3397 0.4317; 0.3162 0.3397 0.6814; 0.4344 0.3377 0.9342; 0.3832 0.6033 0.1255; 0.3661 0.6055 0.3755; 0.3838 0.6064 0.6256; 0.3668 0.6052 0.8753; 0.3160 0.8369 0.1811; 0.4341 0.8393 0.4314; 0.3161 0.8401 0.6818; 0.4345 0.8390 0.9319; 0.6347 0.1435 0.1257; 0.6162 0.1446 0.3758; 0.6334 0.1443 0.6259; 0.6162 0.1440 0.8759; 0.5645 0.4106 0.1825; 0.6842 0.4109 0.4325; 0.5656 0.4104 0.6824; 0.6838 0.4101 0.9318; 0.6335 0.6443 0.1257; 0.6160 0.6445 0.3760; 0.6339 0.6441 0.6257; 0.6166 0.6440 0.8755; 0.5657 0.9105 0.1821; 0.6839 0.9106 0.4313; 0.5659 0.9103 0.6814; 0.6842 0.9102 0.9317; 0.8889 0.1092 0.1256; 0.8657 0.1060 0.3761; 0.8839 0.1057 0.6255; 0.8662 0.1054 0.8757; 0.8142 0.3407 0.1819; 0.9342 0.3399 0.4338; 0.8160 0.3389 0.6826; 0.9331 0.3403 0.9307; 0.8840 0.6058 0.1259; 0.8663 0.6067 0.3755; 0.8836 0.6061 0.6258; 0.8662 0.6051 0.8753; 0.8169 0.8409 0.1809; 0.9338 0.8403 0.4314; 0.8157 0.8393 0.6823; 0.9350 0.8365 0.9332"}}, "run_times": ["one phase's search with PET-MAD, and its r²SCAN+rVV10 relaxations in our DFT code, 5 runs (96 atoms): 53 to 155 s each on 4 vCPUs (AMD EPYC).", "r²SCAN+rVV10 single points in our DFT code with a vacancy on each distinct site, and relaxations with steps from PET-MAD, 4 runs (95 atoms): 290 to 429 s each on 4 vCPUs (AMD EPYC).", "tighter r²SCAN+rVV10 relaxations of the phases in our DFT code, 4 runs (95 atoms): 45 to 130 s each on 8 vCPUs (AMD EPYC, Intel Xeon).", "r²SCAN+rVV10 single points in our DFT code, with a search for lower electronic states and Bader charges (95 atoms): 1,069 s on 16 vCPUs (AMD EPYC).", "the phases, bands and saddle relaxed again in r²SCAN, in our DFT code, with steps from PET-MAD (95 atoms): 2,072 s on 8 vCPUs (AMD EPYC).", "tighter r²SCAN relaxations of the phases in our DFT code (95 atoms): 151 s on 8 vCPUs (AMD EPYC).", "r²SCAN single points in our DFT code, with a search for lower electronic states (95 atoms): 231 s on 16 vCPUs (AMD EPYC).", "the phases, bands and saddle relaxed again in PBEsol, in our DFT code, with steps from PET-MAD (95 atoms): 1,067 s on 8 vCPUs (AMD EPYC).", "tighter PBEsol relaxations of the phases in our DFT code (95 atoms): 253 s on 8 vCPUs (Intel Xeon).", "PBEsol single points in our DFT code, with a search for lower electronic states (95 atoms): 59 s on 16 vCPUs (AMD EPYC).", "the phases, bands and saddle relaxed again in LDA, in our DFT code, with steps from PET-MAD (95 atoms): 1,870 s on 8 vCPUs (AMD EPYC).", "tighter LDA relaxations of the phases in our DFT code (95 atoms): 272 s on 8 vCPUs (Intel Xeon).", "LDA single points in our DFT code, with a search for lower electronic states (95 atoms): 46 s on 16 vCPUs (AMD EPYC).", "HSE06 single points in our DFT code, with a search for lower electronic states (95 atoms): 48 s on one H200."]}